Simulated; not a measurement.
{"formula": "KHCO3", "space_group": "P2_1/c", "property": "large polarons", "method": {"name": "r²SCAN+rVV10, by Fröhlich's model and Feynman's solution of it, from the band masses, the Born charges and the vibrations at Γ, with the response to a field in r²SCAN", "program": "dft", "known_error": "In our tests on six simple semiconductors and halides, the electrons' coupling lay within 20% of the value that follows from measurements in five (listed by Devreese, arXiv:cond-mat/0004497) and was half of it in CuCl (whose measured phonon we took from memory), and holes, edges of d or f bands and compounds of Pb, Bi or Po weren't tested."}, "notes": ["Masses are in electron masses, at the polar phonons' energy from each band edge, and α is the Fröhlich coupling. The model leaves out short-range forces, which can trap a carrier whatever its α.", "The remaining notes are on the crystal's structure and ground state.", "The gap in r²SCAN+rVV10 is typically 20 to 30% too narrow, by our tests."], "structure": {"cell": {"a": 3.62, "b": 5.572, "c": 14.984, "beta": 105.48}, "sites": [["K", "4e", 0.0364, 0.0363, 0.166], ["H", "4e", 0.4818, 0.6948, 0.014], ["C", "4e", 0.3761, 0.5266, 0.1182], ["O", "4e", 0.2816, 0.5473, 0.1923], ["O", "4e", 0.4213, 0.7328, 0.0748], ["O", "4e", 0.4321, 0.1703, 0.5816]], "relaxed_in": "r²SCAN+rVV10", "starting_structure": "a measured one, of the deuterated compound, from the Crystallography Open Database"}, "values": {"electron_frohlich_coupling": 3.96, "electron_polaron_binding_meV": 209, "electron_polaron_mass_m_e": 2.2, "hole_frohlich_coupling": 9.7, "hole_polaron_binding_meV": null, "hole_polaron_mass_m_e": null, "mean_longitudinal_polar_phonon_meV": 51}, "ground_state": {"method": "r²SCAN+rVV10", "program": "dft", "energy_above_hull_meV_per_atom": 0, "magnetic_order": "none"}, "notes_on_the_results": {"notes": ["ε∞ is 2.24 and ε₀ is 4.72, and 1/ε∞ − 1/ε₀, as a mean over directions, is 0.234. The longitudinal polar modes that screen most lie between 26 and 212 meV. One mean stands for them only roughly.", "Electrons, at Γ: the conductivity mass is 0.83, and α uses ⟨√m⟩² = 0.84. Summed over the polar modes, α is 3.96, and with a mean phonon of 50 meV the length √(ħ/2mω) is 9.5 Å. The polaron is bound by 209 meV, and its mass is 2.2.", "Holes, at Γ: the conductivity mass is 4.2, and α uses ⟨√m⟩² = 4.8. Summed over the polar modes, α is 9.70, and with a mean phonon of 47 meV the length √(ħ/2mω) is 4.1 Å. The polaron is bound by 605 meV, and its mass is 700. With the band's anisotropy, the coupling adds to the polaron's mass, to first order, as α = 12.94 would in a round band. By direction and band, the masses run from about 1.5 to 38 or more, so one mass stands for them only roughly. The polaron's binding and mass count as no value, since so strongly coupled a carrier may well trap itself and hop, which a large polaron's model doesn't describe. Many carriers would lie further from the edge than the band was followed, so the conductivity mass and the polaron's mass are rough.", "Each band within 0.12 eV of an edge is calculated out to 0.4 Å⁻¹ from it, and interpolated smoothly between the calculated directions. The conductivity mass is from the carriers' mean squared speed in those bands, by Boltzmann's weights. Their kT is set to two fifths of the phonons' energy, so that a parabolic band's current would be carried at that energy.", "For the coupling and the range of masses, a band is taken as a parabola in each direction, which understates α and the polaron's mass where it flattens further out. Where it doesn't reach the phonons' energy, the parabola is fitted where it comes nearest to that, and is rough. In the coupling, a split-off band counts by its Boltzmann factor at 300 K, or is left out if it's over 0.04 eV away and flat in some direction. A polaron's mass is the conductivity mass times the factor that Feynman's whole solution gives for the ellipsoid that best fits its band.", "The remaining notes are on the crystal's structure and ground state.", "Its volume ends 5% smaller than in the measured structure from which it began. The calculation leaves out thermal and zero-point expansion."]}, "run_times": {"this_property": ["r²SCAN+rVV10 finite-difference Γ-point phonons with their ground state (24 atoms, 30 k-points): 2.1 min on 16 vCPUs (Intel Xeon).", "r²SCAN DFPT permittivity and Born charges with their ground state (24 atoms, 30 k-points, further k-points of its own for the field's response): 15 s on 16 vCPUs (AMD EPYC).", "r²SCAN+rVV10 single point with band energies (24 atoms, 30 k-points, bands at 105 k-points): 23 s on 16 vCPUs (Intel Xeon).", "Together these used 44 vCPU-minutes."]}}